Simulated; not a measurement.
{"material": "Pmmn Cu₃Sn(100) on I4/mcm FeSn₂(110)", "family": "joints between two conductors", "design": {"substrate": "FeSn2", "film": "Cu3Sn", "fit": 1}, "method": "One abrupt interface between two stoichiometric slabs in vacuum, at 0 K, with the film strained to the substrate. Indices are on the axes of each space group's standard setting. Each crystal was relaxed beforehand in r²SCAN+rVV10 in VASP. The learned potential PET-MAD ranked its faces and endings, and with D3 chose the arrangement, and but for magnetic metals and some other magnets set the film's thinning and inner displacements and each slab's far face, which DFT holds as they are. r²SCAN+rVV10 in our DFT code (PAW, 480 eV, dipole correction) relaxed up to 6 Å on each side of the interface, and the same atoms of each slab alone, for up to three pairs of endings. The values are those of the pair with the highest work of separation less the cost of its two cuts, which is the potential's less what the bare slabs gain in DFT.", "check_against_measurements": {"summary": "The works were compared with published values for 30 pairs. The 6 pairs of solid elements, whose values rest on estimated surface energies, were 0.27 J/m² off (root mean square), but the 24 of a metal on a carbide, nitride or boride, mostly measured as liquid drops and then raised by 28% (the median by which the solid metals' calculated surface energies exceed their liquids' measured surface tensions), were 1.3 J/m² too high on average, and their differences hardly beat predicting none (1.15 against 1.26 J/m²). The work functions of 41 faces, nearly all of elements, were 0.31 eV off, and 0.11 eV too low on average. Works between other compounds, and the distance, are unchecked. About a fifth of the library was added after this comparison: most of its magnets, ordered alloys and semimetals, every crystal of over 24 atoms, and those with Pr, Nd or a noble gas.", "properties": {"work of separation": {"bar": "missed, with an error in a change of 1.18 J/m², against a bar of 0.45 and 1.44 for predicting no change", "least_change_taken_as_resolved": "1.45 J/m²"}, "contact potential": {"bar": "missed, with an error in a change of 0.41 eV, against a bar of 0.30 and 0.82 for predicting no change", "least_change_taken_as_resolved": "0.45 eV"}}}, "warnings": ["r²SCAN often makes a magnetic metal's moments too large, as it may FeSn₂'s.", "Nothing tests how far the two crystals would react in time, or whether this interface could be grown. Other faces, endings or oxygen contents can give very different values."], "substrate": {"formula": "FeSn2", "space_group": "I4/mcm", "lattice_lengths_A": [6.555, 6.555, 5.298], "face": "(110)", "cells_in_the_ending": 1, "outer_planes_before_relaxing": "Sn₂, Fe₄ at 0.8 Å, Sn₂ at 1.6 Å", "on_the_relaxed_bare_face": "each element's outermost atom lies at a depth of 0.0 Å for Sn and 1.0 Å for Fe", "space_group_note": "The group is that without the spins. The cell was relaxed in a magnetic order of lower symmetry.", "bare_work_function_eV": 4.48}, "film": {"formula": "Cu3Sn", "space_group": "Pmmn", "lattice_lengths_A": [4.282, 5.459, 4.757], "face": "(100)", "cells_in_the_ending": 1, "outer_planes_before_relaxing": "Cu₃Sn, Cu₃Sn at 2.1 Å", "on_the_relaxed_bare_face": "each element's outermost atom lies at a depth of 0.0 Å for Sn and 0.3 Å for Cu", "note": "The lattice lengths are the unstrained crystal's, and the bare levels the strained film's.", "bare_work_function_eV": 4.71}, "fit": "2 cells of Cu₃Sn(100) on 1 of FeSn₂(110), with [010] along [001], in 49.1 Å² and 84 atoms; the film is strained by −2.6% and −3.0% in the plane and +3.2% along its normal", "values": {"work_of_separation_J_per_m2": 1.6, "shortest_distance_across_A": 2.61, "contact_potential_eV": 0.23}, "standard_errors": {}, "definitions": {"work_of_separation_J_per_m2": "The energy to part the interface into two relaxed slabs, with the film still strained.", "shortest_distance_across_A": "The shortest distance between an atom of the substrate and one of the film.", "contact_potential_eV": "The film's work function less the substrate's, on the bare faces that join."}, "search": ["the learned potential PET-MAD, with D3's dispersion, relaxed 30 placings of 3 pairs of endings, and has a work of separation of 2.33 J/m² for this one", "FeSn₂ ends, before relaxing and in one cell of its face, in Sn₂, Fe₄ at 0.8 Å, Sn₂ at 1.6 Å", "Cu₃Sn ends, before relaxing and in one cell of its face, in Cu₃Sn, Cu₃Sn at 2.1 Å", "the potential has no spin, and was given Cr in place of Fe", "in the search, magnetic FeSn₂ kept its bulk's structure throughout"], "other_endings": ["in the same DFT with FeSn₂ ending in Sn₂, Sn₂ at 1.5 Å, Fe₄ at 2.3 Å (the cut goes through a plane of Sn₄, and leaves it partly filled, with Sn₂), which ranks 0.23 J/m² behind: contact potential +0.20 eV and work of separation 1.45 J/m², with a bare work function of 4.51 eV for FeSn₂ and Cu–Sn nearest across (its joined cell's furthest atom, of Cu, moved 0.56 Å)", "in the same DFT with FeSn₂ ending in Sn₄, Sn₂ at 1.5 Å, Fe₄ at 2.3 Å, which ranks 0.41 J/m² behind: contact potential +0.19 eV and work of separation 1.29 J/m², with a bare work function of 4.52 eV for FeSn₂ and Cu–Sn nearest across (its joined cell's furthest atom, of Sn, moved 0.28 Å)"], "bonding": "shortest distance across 2.61 Å (Cu–Sn, the film's atom first); contacts within 1.17 times their covalent radii and 0.7 Å of both atoms' shortest: Cu–Sn 12.2 per nm² at 2.61–2.97 Å, Cu–Fe 8.1 per nm² at 2.82–2.85 Å, Sn–Fe 8.1 per nm² at 2.88–2.95 Å, Sn–Sn 4.1 per nm² at 3.00–3.19 Å", "magnetism": ["bulk FeSn₂ is antiferromagnetic, with 2.4 µB on Fe, which came lowest from 7 collinear starts in VASP's r²SCAN before it was relaxed, by 20 meV for each magnetic atom; longer and non-collinear orders weren't tried, and the real crystal's may differ", "in our DFT code's spheres, which differ from VASP's, its magnetic atoms nearest the interface have 2.6 µB on Fe, against 2.7 µB on Fe at the bare face; inside the slab they have 2.5 µB on Fe", "FeSn₂'s cells are counted as magnetic ones, and its slab's moments needn't cancel", "with spins started as in the bulk, the joined cell has 0.1 µB, and its parts 0.0"], "moments_of_the_structures_atoms_bohr_magnetons": [0.04, 0.04, -0.04, -0.04, -0.0, 0.0, 2.56, 2.56, -2.57, -2.57, 0.0, -0.0, 0.0, 0.0, -0.0, -0.0, -0.0, 0.0, 2.47, 2.47, -2.47, -2.47, 0.0, -0.0, 0.01, 0.0, -0.0, -0.0, -0.0, 0.0, 2.58, 2.58, -2.55, -2.55, 0.0, -0.0, 0.0, -0.0, -0.0, 0.0, 0.0, 0.0, 0.0, 0.0, -0.0, 0.0, 0.0, 0.0, 0.0, 0.0, 0.0, -0.0, 0.0, 0.0, 0.0, -0.0, 0.01, 0.0, 0.0, 0.03, 0.0, 0.0, 0.0, 0.0, -0.0, 0.0, 0.0, -0.0, -0.0, -0.0, -0.0, 0.0, 0.0, -0.0, -0.0, 0.0, -0.0, 0.0, 0.0, 0.0, -0.01, 0.0, 0.0, -0.01], "structure": {"cell_A": [[5.298, 0.0, 0.0], [0.0, 9.27, 0.0], [0.0, 0.0, 40.32]], "symbols": "Sn Sn Sn Sn Sn Sn Fe Fe Fe Fe Sn Sn Sn Sn Sn Sn Sn Sn Fe Fe Fe Fe Sn Sn Sn Sn Sn Sn Sn Sn Fe Fe Fe Fe Sn Sn Cu Cu Cu Sn Cu Cu Cu Sn Cu Cu Cu Sn Cu Cu Cu Sn Cu Cu Cu Sn Cu Cu Cu Sn Cu Cu Cu Sn Cu Cu Cu Sn Cu Cu Cu Sn Cu Cu Cu Sn Cu Cu Cu Sn Cu Cu Cu Sn", "substrate_atoms": 36, "positions_from_the_learned_potential_A": [[2.65, 3.81, 7.32], [0.0, 5.46, 7.32], [0.0, 8.45, 7.32], [2.65, 0.82, 7.32], [0.0, 2.32, 8.81], [2.65, 6.95, 8.81], [1.32, 0.0, 9.64], [3.97, 0.0, 9.64], [3.97, 4.63, 9.64], [1.32, 4.63, 9.64], [2.65, 2.32, 10.46], [0.0, 6.95, 10.46], [2.65, 8.45, 11.96], [0.0, 0.82, 11.96], [0.0, 3.81, 11.96], [2.65, 5.46, 11.96], [0.0, 6.95, 13.45], [2.65, 2.32, 13.45], [1.32, 4.63, 14.27], [3.97, 4.63, 14.27], [3.97, 0.0, 14.27], [1.32, 0.0, 14.27], [2.65, 6.95, 15.1], [0.0, 2.32, 15.1], [2.65, 3.81, 16.59], [0.0, 5.46, 16.59], [0.0, 8.45, 16.59], [2.65, 0.82, 16.59], [0.0, 2.32, 18.08], [2.65, 6.95, 18.08], [1.32, 0.0, 18.91], [3.97, 0.0, 18.91], [3.97, 4.63, 18.91], [1.32, 4.63, 18.91], [2.65, 2.32, 19.73], [0.0, 6.95, 19.73], [5.29, 7.53, 32.66], [1.32, 5.31, 32.65], [3.95, 5.31, 32.65], [2.63, 7.62, 33.0], [2.64, 4.56, 30.53], [1.36, 6.82, 30.54], [3.91, 6.82, 30.54], [5.29, 4.51, 30.51], [5.29, 7.49, 28.35], [1.31, 5.32, 28.34], [3.96, 5.32, 28.34], [2.64, 7.62, 28.31], [2.64, 4.66, 26.16], [1.31, 6.8, 26.14], [3.97, 6.8, 26.14], [5.29, 4.5, 26.12], [5.29, 7.53, 23.94], [1.28, 5.27, 23.86], [4.0, 5.27, 23.83], [2.64, 7.62, 23.99], [2.65, 4.6, 21.42], [1.36, 6.79, 21.9], [3.91, 6.81, 21.89], [5.3, 4.38, 21.41], [5.29, 2.9, 32.66], [1.32, 0.68, 32.65], [3.95, 0.68, 32.65], [2.63, 2.98, 33.0], [2.64, 9.19, 30.53], [1.36, 2.18, 30.54], [3.91, 2.18, 30.54], [5.29, 9.14, 30.51], [5.29, 2.85, 28.35], [1.31, 0.68, 28.34], [3.96, 0.68, 28.34], [2.64, 2.99, 28.31], [2.64, 9.26, 26.15], [1.31, 2.15, 26.17], [3.97, 2.15, 26.17], [5.29, 9.11, 26.14], [5.29, 2.88, 23.99], [1.3, 0.63, 23.93], [3.98, 0.63, 23.92], [2.64, 3.01, 24.06], [2.65, 9.19, 21.41], [1.35, 2.18, 21.99], [3.95, 2.19, 21.99], [5.3, 0.0, 21.48]], "relaxed_positions_A": [[2.65, 3.81, 7.32], [0.0, 5.46, 7.32], [0.0, 8.45, 7.32], [2.65, 0.82, 7.32], [0.0, 2.32, 8.81], [2.65, 6.95, 8.81], [1.32, 0.0, 9.64], [3.97, 0.0, 9.64], [3.97, 4.63, 9.64], [1.32, 4.63, 9.64], [2.65, 2.32, 10.46], [0.0, 6.95, 10.46], [2.65, 8.45, 11.96], [0.0, 0.82, 11.96], [0.0, 3.81, 11.96], [2.65, 5.46, 11.96], [0.0, 6.95, 13.45], [2.65, 2.32, 13.45], [1.32, 4.63, 14.27], [3.97, 4.63, 14.27], [3.97, 0.0, 14.27], [1.32, 0.0, 14.27], [2.65, 6.95, 15.15], [-0.0, 2.32, 15.14], [2.65, 3.81, 16.57], [-0.0, 5.46, 16.55], [-0.0, 8.45, 16.56], [2.65, 0.84, 16.58], [-0.0, 2.32, 18.17], [2.65, 6.96, 18.18], [1.32, 0.02, 18.88], [3.97, 0.02, 18.88], [3.97, 4.64, 18.86], [1.33, 4.64, 18.86], [2.65, 2.32, 19.68], [-0.0, 6.93, 19.5], [5.29, 7.5, 32.67], [1.33, 5.28, 32.66], [3.96, 5.28, 32.66], [2.64, 7.59, 33.01], [2.64, 4.52, 30.54], [1.37, 6.78, 30.55], [3.92, 6.78, 30.55], [5.29, 4.47, 30.53], [5.29, 7.46, 28.36], [1.31, 5.28, 28.35], [3.97, 5.28, 28.35], [2.64, 7.59, 28.33], [2.64, 4.62, 26.14], [1.32, 6.76, 26.1], [3.96, 6.76, 26.1], [5.29, 4.46, 26.11], [5.29, 7.48, 23.9], [1.28, 5.25, 23.82], [4.01, 5.25, 23.81], [2.64, 7.59, 23.89], [2.65, 4.56, 21.38], [1.34, 6.76, 21.78], [3.94, 6.76, 21.78], [5.29, 4.38, 21.4], [5.29, 2.86, 32.67], [1.33, 0.64, 32.66], [3.96, 0.64, 32.66], [2.64, 2.95, 33.01], [2.64, 9.16, 30.54], [1.37, 2.15, 30.55], [3.92, 2.15, 30.55], [5.29, 9.11, 30.53], [5.29, 2.82, 28.36], [1.31, 0.65, 28.35], [3.97, 0.65, 28.35], [2.64, 2.96, 28.33], [2.64, 9.21, 26.12], [1.32, 2.11, 26.15], [3.97, 2.11, 26.15], [5.29, 9.07, 26.13], [5.29, 2.82, 23.97], [1.31, 0.61, 23.91], [3.97, 0.61, 23.91], [2.64, 2.99, 24.0], [2.65, 9.15, 21.37], [1.34, 2.14, 21.93], [3.96, 2.14, 21.93], [5.29, -0.1, 21.51]], "largest_force_eV_per_A": 0.046}, "run_times": ["structure search with the learned potential PET-MAD and D3 (84 atoms): 156 s on 16 vCPUs (AMD EPYC).", "r²SCAN+rVV10 relaxation of a slab in our DFT code, 7 runs (36 to 84 atoms): 116 to 3,110 s each on 16 vCPUs (AMD EPYC, Intel Xeon).", "r²SCAN+rVV10 single point of a slab in our DFT code, 3 runs (84 atoms): 199 to 336 s each on 60 vCPUs (AMD EPYC, Intel Xeon).", "r²SCAN+rVV10 single point of a slab in our DFT code, 4 runs (36 to 48 atoms): 78 to 101 s each on 16 vCPUs (AMD EPYC, Intel Xeon)."]}